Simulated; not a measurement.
{"formula": "Ag2Ga2TeS3", "space_group": "C2", "property": "point defect", "of": {"defect": "Co on Ga's site"}, "method": {"name": "HSE06 supercell at one k-point, with the atoms held where r²SCAN left them after a search in PBEsol, and corrected for its size", "program": "VASP 6.6.1, with our DFT code for the band gap and the permittivities, and pydefect 0.10.1 for the correction", "known_error": "Twelve levels of V to Ni in five semiconductors, none an oxide or halide, lay 0.2 eV too near the valence band on average and up to 0.75."}, "notes": ["Charges from +4 to −4 were calculated, in a supercell of 48 atoms whose images lie 10.7 Å apart. There, at one mean-value k-point, away from Γ, VASP relaxed 46 defect structures with PBEsol, and then, with r²SCAN, the best at each charge that the defect held. A relaxation stops, often at its first step in the second functional, once it is predicted to gain under 4 meV more in the first or 8 meV in the second, and that gain is counted. One that runs out of steps may have up to 50 meV left. The size correction (after Kumagai and Oba) uses a static permittivity of 9.7 to 10.4 by axis.", "Where Co has a partly filled d or f shell, its levels are less sure, since its structures and spins come from semilocal functionals, and a hybrid too can misplace such a shell.", "An electron that might trap itself beside it wasn't sought. Only the nearest neighbours are listed, so longer bonds may be left out.", "The remaining notes are on the crystal's structure and ground state.", "r²SCAN puts Cu's and Ag's filled d levels too high, so such a compound's gap is typically 0.6 to 1.1 eV too narrow, and can close."], "caution": "Some of these results are doubtful; see the notes after them.", "structure": {"cell": {"a": 12.124, "b": 5.797, "c": 6.044, "beta": 117.53}, "sites": [["Ag", "4c", 0.143, 0, 0.8735], ["Ga", "4c", 0.1292, 0.4557, 0.3928], ["Te", "2a", 0, 0.703, 0], ["S", "2b", 0, 0.2462, 0.5], ["S", "4c", 0.2492, 0.7123, 0.7033]], "relaxed_in": "r²SCAN", "starting_structure": "a calculated one, made by putting other elements into a structure from the Materials Project or the Crystallography Open Database and relaxing it with the learned potential PET-OMat"}, "values": {"host_band_gap_eV": 1.92, "stable_charges": [0, -1], "transition_levels": [{"charges": "0/-1", "above_valence_band_eV": 0.26, "below_conduction_band_eV": 1.66}]}, "ground_state": {"method": "r²SCAN", "program": "our DFT code", "energy_above_hull_meV_per_atom": 25, "magnetic_order": "none"}, "notes_on_the_results": {"notes": ["VASP then ran HSE06 on four of the defect's structures and on the perfect cell, with the atoms held. Those are the states that were stable in r²SCAN or might become so, with any other spin that lay lowest in PBEsol but that neither of the two could hold, and the hybrid hasn't tested any other charge. The valence-band top is the perfect cell's highest level, moved by r²SCAN's step from its k-point to the true top, and the gap of 1.9 eV is HSE06's by our DFT code. These values leave out spin–orbit coupling, which narrows the ground state's gap by 0.02 eV.", "As the Fermi level rises through the gap, the defect's charge goes from 0 to −1. (0/−1) lies 0.26 eV above the valence-band top and 1.66 eV below the conduction-band bottom. No positive state was found to be stable in the gap (though the crossing (+1/0) lies only 0.04 eV inside the valence band).", "Counting from the valence-band top, the study from r²SCAN's energies, in the same gap, has (0/−1) at 0.77 eV.", "At a charge of 0, with four unpaired electrons and 73% of the atoms' spin on one Co, it has 3 S at 2.24 Å and 1 Te at 2.57 Å, where Ga had 3 S at 2.30 Å and 1 Te at 2.59 Å. At a charge of −1, with three unpaired electrons and 91% of the atoms' spin on one Co, it has 3 S at 2.27 Å and 1 Te at 2.60 Å, where Ga had 3 S at 2.30 Å and 1 Te at 2.59 Å.", "At a charge of +1, HSE06 leaves a force of 0.8 eV/Å, net of any in the perfect cell, on an atom of a localised state that misses being stable by 0.04 eV, so that state might gain up to some tenths of an eV by relaxing."]}, "run_times": {"this_property": ["Our DFT code, r²SCAN single point (8 atoms, 60 k-points): 7 s on 4 vCPUs (Intel Xeon).", "Our DFT code, HSE06 single point with band energies (8 atoms, 75 k-points, bands at 3 k-points): 1.9 min on 16 vCPUs (Intel Xeon).", "Our DFT code, r²SCAN single point with band energies (8 atoms, 5×5×5 k-mesh, bands at 4 k-points): 16 s on 4 vCPUs (Intel Xeon).", "Our DFT code, r²SCAN DFPT Γ-point phonons, permittivity and Born charges with their ground state (8 atoms, 120 k-points, 8×8×8 k-mesh for the density and further k-points of its own for the field's response): 99 s on 16 vCPUs (AMD EPYC).", "pydefect, finite-size charge corrections, 58 runs: 2 to 5 s each on 4 vCPUs, summing to 2.8 min.", "Its runs, timed or not, include those on the perfect crystal, and the semilocal search for the defect's structures."]}}